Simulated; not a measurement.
{"formula": "La6RuAg2", "space_group": "P2_1/c", "property": "Mössbauer parameters", "of": {"nucleus": "99Ru"}, "method": {"name": "r²SCAN", "program": "dft", "known_error": "In our tests its isomer shifts missed 11 measured ones by 0.06 mm/s on average, of a range of 1.9."}, "notes": ["The parameters are for atoms at rest. Velocities are for the γ ray of 89.4 keV. The coupling is eQVzz, for the excited level's tabulated quadrupole moment Q of +231 mb (Stone, IAEA, INDC(NDS)-0833, 2021).", "The hyperfine field rests on the calculated magnetic order, leaves out its orbital and dipolar parts, which can be as large, and isn't given as a value. In our tests on two oxides, with parallel spins, it was 0.9 and 2.9 times the measured one.", "The isomer shift is against Ru metal, from the density at the nucleus by a straight line that is fitted to the measured shifts of 11 sites. Four of those are complex ions, which we calculated in salts of our own choice. We haven't compared this nucleus's calculated couplings with measured ones.", "The gradients are those of the magnetic state, whose order, uneven filling of the orbitals or slight distortion can give a site a gradient or an asymmetry that the structure's symmetry forbids.", "Where the asymmetry is near 1, the signs and Vzz's axis say little."], "caution": "The crystal's structure or ground state is in some doubt; see the notes after the results.", "values": {"sites": {"Ru": {"isomer_shift_mm_per_s": 0.12, "quadrupole_coupling_mm_per_s": 1.03, "Vzz_1e21_V_per_m2": 13.3, "asymmetry": 0.94, "Vzz_axis": "towards a neighbouring La", "contact_hyperfine_field_T": null}}}, "structure": {"cell": {"a": 6.578, "b": 9.56, "c": 10.788, "beta": 124.56}, "sites": [["La", "4e", 0.0525, 0.2001, 0.4667], ["La", "4e", 0.3664, 0.6647, 0.4633], ["La", "4e", 0.387, 0.0249, 0.28], ["Ru", "2a", 0, 0, 0], ["Ag", "4e", 0.0923, 0.0909, 0.7462]], "relaxed_in": "r²SCAN", "starting_structure": "a calculated one from the Alexandria database"}, "ground_state": {"method": "r²SCAN", "program": "dft", "energy_above_hull_meV_per_atom": 42, "magnetic_order": "ferromagnetic", "kind_of_order_is_decided_in_this_method": false}, "notes_on_the_results": {"notes": ["At Ru the calculation gives a contact hyperfine field of +0.7 T, counted as positive along the crystal's net spin moment.", "By Löwdin's projections, Ru's d orbitals hold 7.47 electrons, and dxy + dx²−y² − (dxz + dyz)/2 − dz² is +0.05, with z along the axis of Vzz. These counts move charge from anions to cations, so they compare only between sites with like neighbours, and to about 0.03 electron. A positive imbalance makes Vzz more positive, but uneven p orbitals, which aren't counted, often outweigh it.", "The remaining notes are on the crystal's structure and ground state.", "The magnetic order is undecided, since the lowest states are too close to rank with confidence. DFT often gives a metal weak moments that the real one lacks, so this one's may not be real."]}, "run_times": {"this_property": ["r²SCAN single point with electric field gradients, 2 runs (18 atoms, spin-polarised): 1.7 min (180 k-points) and 5.8 min (350 k-points) on 16 vCPUs.", "r²SCAN single point (18 atoms, 180 k-points, spin-polarised): 2.7 min on 16 vCPUs (AMD EPYC).", "Together these used 2.7 vCPU-hours."]}}